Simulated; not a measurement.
{"material": "amorphous SiO₂/largely crystalline HfO₂ with an oxide layer of 75% Y and 25% Gd", "family": "dipole layers between amorphous silica and largely crystalline hafnia", "design": {"dopant": "Y", "codopant": "Gd", "share": 25}, "added_cations_1e14_per_cm2": {"Gd": 1.81, "Y": 5.44}, "method": "Learned potentials made this structure. NEP89 quenched the two films, and PET-MAD relaxed them, and then, with every mass set to 25 u, melted the middle of the stack at 5000 K, held it at 3200 K for 4.5 ps, cooled it to 1400 K in 9 ps and then to 100 K, and relaxed it. r²SCAN in VASP at 420 eV (PAW, Γ point, dipole correction) then relaxed it for up to 12 steps, towards 0.12 eV/Å. Atoms tagged 0 stayed where the potentials put them, and those tagged 2 moved as one body. A threshold shift is the vacuum step of a blank, which is the same stack with a layer of HfO₂, less this stack's. The learned potential is poor for open 4f shells, so it melted Y in place of Gd, and only the DFT relaxation tells the two apart. There Gd is trivalent, with its 4f electrons held in the core, so their levels are left out of the gap. Our DFT code has no PAW file of Eu, Gd or Yb with 4f in the core, so VASP calculated these cells. The undoped ones are our DFT code's.", "check_against_measurements": "This method missed its check: for six elements, differences between mean shifts were 0.32 V off, where 0.25 was allowed and predicting no change gives 0.44. That supports a large change's direction, and not its size. The other quantities are unchecked. Measured with Gd alone, in other stacks: about −0.35 V from a cap of unknown dose, though +0.11 V without the gate's silicon overlayer (Caraveo-Frescas et al., Applied Physics Letters, 2012). Measured with Y alone, in other stacks: −0.14 V for 0.1 nm of its oxide, and −0.22 V for 0.7 nm (Zheng et al., IEEE Transactions on Electron Devices, 2022).", "limits": "There is no silicon channel, gate metal or fixed charge, and the layer was put at the interface by hand. The potentials have no explicit long-range electrostatics. PET-MAD's energies favour large dipoles more than r²SCAN's do, so it probably exaggerates differences between layers. The slab's free faces can set its gap. The melt's height is fixed by an assumed volume for each oxide, which the added thickness mostly repeats.", "note": "This is one small glass. Its step scatters from glass to glass by 0.6 to 1.2 V, depending on the layer, so only the mean of many is a prediction. A state's shares are of its weight inside VASP's PAW spheres, and another division would give other shares.", "zero_of_the_shifts": "The blank only adds HfO₂ to HfO₂, which should shift nothing, yet its vacuum step lies 0.26 ± 0.05 V from that of the stack with no layer, for an unknown cause. So the zero of these shifts is unsure by about that much, and those from the blank were mostly more negative than the measured ones.", "threshold_shift_of_all_cells_V": {"mean": -0.417, "standard_error": 0.066, "cells": 128, "mean_from_the_stack_with_no_layer": -0.152}, "r2SCAN": {"vacuum_step_hafnia_less_silica_eV": -0.833, "slab_gap_eV": 4.125, "highest_filled_state_shares": {"O": 0.94, "Si": 0.0, "Hf": 0.06, "Y": 0.0, "Gd": 0.0}, "lowest_empty_state_shares": {"O": 0.16, "Si": 0.0, "Hf": 0.74, "Y": 0.0, "Gd": 0.11}, "threshold_shift_V": -0.807, "largest_force_left_eV_per_angstrom": 0.204, "dopants": {"Gd": {"effective_coordination_number": 4.89, "oxygen_bond_angstrom": 2.265, "share_of_its_oxygens_on_Si": 0.2, "share_of_its_oxygens_on_Hf": 0.7}, "Y": {"effective_coordination_number": 4.84, "oxygen_bond_angstrom": 2.233, "share_of_its_oxygens_on_Si": 0.25, "share_of_its_oxygens_on_Hf": 0.65}}, "Si_O_Si_bridges": 44, "oxygens_on_one_Si": 8, "O_O_bonds": 0}, "HSE06_on_that_structure": {"slab_gap_eV": 5.15}, "structure_from_the_learned_potentials": {"cell_angstrom": [10.5, 10.5, 29.0], "elements": "O O Si O Si O Si O O O O Si O Si O O Si O O O O O O Si O O O O Si O O O Si Si Si O O Si O O Si O Si O O Si Si O O Si O Si Si O Si Si O O O O O O O O O O O Si O O Si Si O O Hf Hf O O O Hf Hf O O O O Hf Hf O Hf O Hf Hf O O O O O O O Hf Hf O O O O O O O O O Hf Hf O O O Hf Hf O O Hf O Hf O O O O Hf O Hf Hf O Hf Hf O O O O O Hf O Hf O O O O Y O O Y O Y O O O Gd O Gd O Y Y O O Y O", "tags": "00001100111011010101000000110000100001011011001110101111010001100100101011122122111212212221211121221111211112211212122221222111222112221212122111111111111111111111", "positions_angstrom": [[2.664, 7.051, 7.314], [5.564, 3.476, 7.786], [6.219, 0.589, 6.816], [2.446, 10.055, 8.726], [5.419, 4.208, 11.467], [8.171, 9.852, 10.001], [6.163, 3.412, 6.285], [1.375, 8.033, 5.282], [3.328, 10.033, 11.213], [6.768, 6.782, 9.9], [9.932, 8.105, 11.539], [8.824, 4.387, 7.103], [5.059, 5.797, 11.603], [8.102, 2.978, 11.534], [7.292, 1.156, 7.928], [0.642, 5.629, 11.11], [5.41, 6.345, 5.792], [4.111, 7.178, 9.611], [6.736, 7.254, 5.483], [0.247, 10.078, 10.114], [0.376, 8.959, 7.533], [8.032, 5.595, 7.783], [9.531, 3.603, 8.344], [0.558, 3.048, 8.366], [3.46, 4.846, 8.364], [6.916, 9.828, 6.081], [7.05, 4.16, 11.217], [5.801, 0.311, 10.225], [0.179, 8.973, 5.935], [4.008, 6.889, 5.098], [3.392, 2.081, 8.386], [5.607, 4.732, 5.468], [0.637, 3.995, 11.294], [7.649, 8.38, 6.273], [3.836, 6.4, 8.241], [9.908, 4.815, 5.963], [5.872, 1.86, 5.819], [9.412, 9.653, 11.022], [5.21, 6.528, 7.39], [1.288, 7.803, 9.744], [1.69, 2.653, 13.774], [7.77, 8.082, 7.884], [5.36, 7.043, 10.639], [9.383, 6.731, 9.49], [9.162, 8.438, 5.636], [3.307, 0.58, 7.764], [7.937, 6.798, 8.81], [9.377, 10.34, 12.456], [1.084, 1.291, 13.146], [0.934, 4.253, 5.857], [1.681, 3.709, 12.502], [4.21, 3.451, 8.65], [7.27, 0.685, 9.568], [5.225, 10.424, 12.893], [1.098, 9.231, 8.953], [4.909, 9.989, 11.369], [0.987, 2.714, 5.236], [4.665, 3.519, 10.199], [1.383, 4.032, 7.387], [1.86, 5.415, 5.224], [4.829, 0.07, 7.512], [1.058, 3.213, 9.908], [7.997, 1.907, 10.32], [2.594, 0.757, 6.309], [7.766, 3.491, 6.304], [9.625, 3.536, 11.673], [0.278, 0.039, 5.428], [2.464, 6.873, 5.694], [5.426, 8.402, 11.503], [0.528, 1.597, 7.617], [0.084, 6.994, 10.488], [1.073, 1.298, 6.087], [4.313, 9.98, 16.023], [6.5, 7.802, 15.348], [4.418, 5.11, 19.278], [2.534, 8.756, 23.482], [1.064, 8.759, 22.088], [5.647, 1.486, 18.232], [9.035, 8.768, 21.881], [2.536, 1.754, 23.481], [10.078, 7.518, 18.171], [0.35, 0.508, 20.09], [2.767, 6.227, 18.991], [1.389, 0.008, 23.902], [7.951, 0.022, 19.85], [2.535, 5.252, 23.479], [10.452, 3.506, 22.366], [0.131, 2.169, 18.002], [7.789, 5.258, 23.466], [3.833, 7.005, 23.851], [5.198, 7.007, 22.376], [6.548, 1.634, 19.948], [3.832, 0.006, 23.856], [10.236, 9.499, 17.874], [8.827, 7.378, 16.546], [2.36, 9.187, 14.153], [9.035, 1.757, 21.884], [5.555, 2.163, 15.9], [1.067, 5.255, 22.083], [5.196, 0.007, 22.378], [1.214, 5.282, 19.827], [0.442, 3.024, 14.766], [6.399, 8.977, 17.966], [4.825, 6.492, 17.573], [3.781, 8.761, 21.895], [7.911, 2.921, 19.124], [0.145, 6.976, 20.204], [2.606, 1.498, 17.818], [7.214, 5.128, 17.815], [6.31, 8.758, 22.082], [5.199, 3.506, 22.375], [1.515, 2.051, 19.527], [0.232, 3.537, 20.27], [6.313, 1.755, 22.089], [8.431, 3.294, 15.918], [10.454, 7.007, 22.364], [6.822, 8.796, 19.954], [9.086, 7.01, 23.834], [6.642, 0.005, 23.9], [7.788, 8.758, 23.467], [9.038, 5.259, 21.881], [3.579, 2.75, 16.65], [1.388, 3.507, 23.902], [9.084, 0.01, 23.844], [3.785, 1.754, 21.895], [2.304, 4.373, 16.589], [2.93, 6.319, 16.77], [2.755, 3.774, 19.648], [7.79, 1.756, 23.471], [10.45, 0.01, 22.368], [3.833, 3.502, 23.851], [6.085, 0.123, 16.722], [9.412, 0.627, 18.566], [6.313, 5.258, 22.081], [6.643, 3.51, 23.896], [1.391, 7.004, 23.897], [0.082, 5.474, 18.137], [9.083, 3.508, 23.837], [6.766, 7.056, 17.197], [3.784, 5.253, 21.895], [6.97, 3.11, 17.245], [1.066, 1.758, 22.086], [6.644, 7.009, 23.895], [5.502, 10.361, 20.331], [5.008, 3.446, 12.777], [10.397, 3.87, 16.671], [5.737, 6.782, 20.182], [3.576, 6.84, 15.073], [1.64, 9.713, 16.124], [1.417, 7.686, 16.961], [4.534, 8.585, 14.361], [7.21, 0.034, 14.955], [10.199, 10.097, 15.16], [5.668, 3.645, 20.282], [1.546, 9.905, 12.376], [4.839, 3.936, 17.672], [7.646, 5.145, 19.993], [7.755, 2.257, 12.943], [5.739, 1.785, 13.783], [8.484, 8.783, 14.844], [3.043, 2.41, 14.647], [8.125, 7.347, 19.109], [9.367, 1.435, 14.276], [7.953, 1.054, 17.229]]}, "structure_after_r2SCAN": {"cell_angstrom": [10.5, 10.5, 29.0], "elements": "O O Si O Si O Si O O O O Si O Si O O Si O O O O O O Si O O O O Si O O O Si Si Si O O Si O O Si O Si O O Si Si O O Si O Si Si O Si Si O O O O O O O O O O O Si O O Si Si O O Hf Hf O O O Hf Hf O O O O Hf Hf O Hf O Hf Hf O O O O O O O Hf Hf O O O O O O O O O Hf Hf O O O Hf Hf O O Hf O Hf O O O O Hf O Hf Hf O Hf Hf O O O O O Hf O Hf O O O O Y O O Y O Y O O O Gd O Gd O Y Y O O Y O", "tags": "00001100111011010101000000110000100001011011001110101111010001100100101011122122111212212221211121221111211112211212122221222111222112221212122111111111111111111111", "positions_angstrom": [[2.664, 7.051, 7.314], [5.564, 3.476, 7.786], [6.219, 0.589, 6.816], [2.446, 10.055, 8.726], [5.486, 4.246, 11.416], [8.234, 9.882, 10.046], [6.163, 3.412, 6.285], [1.375, 8.033, 5.282], [3.464, 10.283, 11.253], [6.818, 6.823, 9.914], [9.909, 8.044, 11.458], [8.824, 4.387, 7.103], [5.12, 5.83, 11.573], [8.194, 3.043, 11.556], [7.292, 1.156, 7.928], [0.706, 5.647, 11.0], [5.41, 6.345, 5.792], [4.134, 7.191, 9.597], [6.736, 7.254, 5.483], [0.295, 10.087, 10.123], [0.376, 8.959, 7.533], [8.032, 5.595, 7.783], [9.531, 3.603, 8.344], [0.558, 3.048, 8.366], [3.46, 4.846, 8.364], [6.916, 9.828, 6.081], [7.116, 4.187, 11.149], [5.868, 0.366, 10.121], [0.179, 8.973, 5.935], [4.008, 6.889, 5.098], [3.392, 2.081, 8.386], [5.607, 4.732, 5.468], [0.736, 4.042, 11.255], [7.649, 8.38, 6.273], [3.836, 6.4, 8.241], [9.908, 4.815, 5.963], [5.872, 1.86, 5.819], [9.488, 9.619, 11.043], [5.21, 6.528, 7.39], [1.329, 7.811, 9.698], [1.909, 3.006, 13.797], [7.77, 8.082, 7.884], [5.389, 7.092, 10.626], [9.45, 6.718, 9.382], [9.162, 8.438, 5.636], [3.307, 0.58, 7.764], [7.963, 6.802, 8.806], [9.551, 10.251, 12.509], [1.384, 1.601, 13.237], [0.934, 4.253, 5.857], [1.85, 3.926, 12.425], [4.21, 3.451, 8.65], [7.362, 0.721, 9.568], [5.587, 10.562, 12.774], [1.106, 9.238, 8.948], [5.042, 10.102, 11.319], [0.987, 2.714, 5.236], [4.699, 3.542, 10.179], [1.383, 4.032, 7.387], [1.86, 5.415, 5.224], [4.829, 0.07, 7.512], [1.104, 3.188, 9.892], [8.087, 1.913, 10.379], [2.594, 0.757, 6.309], [7.766, 3.491, 6.304], [9.73, 3.592, 11.663], [0.278, 0.039, 5.428], [2.464, 6.873, 5.694], [5.433, 8.482, 11.437], [0.528, 1.597, 7.617], [0.119, 6.996, 10.411], [1.073, 1.298, 6.087], [4.95, 10.837, 15.754], [6.915, 8.37, 15.239], [4.955, 5.913, 19.19], [3.152, 9.607, 23.376], [1.682, 9.61, 21.982], [6.29, 2.312, 18.168], [9.653, 9.618, 21.775], [3.154, 2.605, 23.375], [10.557, 8.279, 18.068], [0.871, 1.334, 20.019], [3.274, 6.981, 18.887], [2.007, 0.858, 23.796], [8.503, 0.838, 19.684], [3.153, 6.103, 23.373], [11.07, 4.356, 22.26], [0.698, 2.944, 17.931], [8.407, 6.108, 23.36], [4.451, 7.856, 23.745], [5.816, 7.857, 22.27], [7.172, 2.461, 19.884], [4.45, 0.856, 23.75], [10.82, 10.263, 17.838], [9.269, 8.137, 16.486], [2.72, 9.691, 14.225], [9.653, 2.607, 21.778], [5.996, 2.927, 15.832], [1.685, 6.106, 21.977], [5.814, 0.857, 22.272], [1.726, 6.091, 19.747], [0.71, 3.512, 14.786], [6.846, 9.737, 17.885], [5.271, 7.288, 17.474], [4.399, 9.611, 21.79], [8.472, 3.711, 18.941], [0.708, 7.801, 20.105], [3.194, 2.281, 17.863], [7.571, 5.933, 17.773], [6.928, 9.608, 21.976], [5.817, 4.356, 22.269], [2.071, 2.864, 19.5], [0.768, 4.353, 20.188], [6.931, 2.605, 21.983], [8.81, 4.158, 15.878], [11.072, 7.858, 22.258], [7.345, 9.598, 19.857], [9.704, 7.86, 23.728], [7.26, 0.855, 23.794], [8.406, 9.609, 23.361], [9.656, 6.109, 21.775], [4.002, 3.469, 16.566], [2.006, 4.357, 23.796], [9.702, 0.86, 23.738], [4.403, 2.604, 21.789], [2.683, 5.048, 16.534], [3.352, 6.976, 16.705], [3.286, 4.592, 19.625], [8.408, 2.606, 23.365], [11.068, 0.86, 22.262], [4.451, 4.353, 23.745], [6.601, 0.886, 16.718], [9.987, 1.406, 18.468], [6.931, 6.108, 21.975], [7.261, 4.361, 23.791], [2.009, 7.855, 23.791], [0.5, 6.233, 18.108], [9.701, 4.359, 23.731], [7.212, 7.834, 17.103], [4.402, 6.103, 21.789], [7.334, 3.966, 17.174], [1.684, 2.608, 21.98], [7.262, 7.859, 23.789], [6.101, 11.219, 20.244], [5.073, 3.475, 12.718], [10.845, 4.63, 16.62], [6.282, 7.668, 20.099], [3.991, 7.287, 14.969], [1.894, 10.439, 16.037], [1.857, 8.356, 16.846], [4.91, 9.081, 14.37], [7.584, 0.619, 14.951], [10.462, 10.75, 15.157], [6.262, 4.486, 20.171], [1.673, 10.216, 12.452], [5.241, 4.713, 17.573], [8.258, 5.974, 19.899], [7.87, 2.475, 13.032], [5.791, 1.93, 13.862], [8.86, 9.394, 14.619], [3.256, 2.841, 14.726], [8.652, 8.169, 19.047], [9.318, 2.172, 14.764], [8.584, 1.793, 16.984]]}, "run_times": ["melt and quench of 2 cells with the learned potential PET-MAD, 64 runs (164 atoms): 2,762 to 4,802 s each on 4 vCPUs (AMD EPYC, Intel Xeon).", "r²SCAN relaxation in VASP, 128 runs (164 atoms): 996 to 7,577 s each on 16 vCPUs (AMD EPYC, Intel Xeon).", "HSE06 single point in VASP, 4 runs (164 atoms): 1,537 to 2,194 s each on 16 vCPUs (AMD EPYC, Intel Xeon)."]}